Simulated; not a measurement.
{"formula": "Cs2NiMnS4", "space_group": "Fddd", "property": "altermagnetism and spin splitting", "method": {"name": "r²SCAN+rVV10", "program": "dft", "known_error": "Its classing of a given order agreed with a second analysis for all 137 antiferromagnets in our tests, so it is as sure as the calculated order and structure."}, "notes": ["The remaining notes are on the crystal's structure and ground state.", "Without a U, r²SCAN+rVV10 can turn an insulating sulfide or selenide with moments into a metal, as r²SCAN did GaV₄S₈ in our tests, though most such metals had no gap in HSE06 either.", "r²SCAN+rVV10 can give a metal moments that are too large, or that the real one lacks, and can choose the wrong order."], "caution": "The crystal's structure or ground state is in some doubt; see the notes after the results.", "values": {"is_altermagnet": false, "largest_spin_moment_within_a_sphere_μB": 2.77}, "structure": {"origin_choice": 2, "cell": {"a": 5.502, "b": 13.53, "c": 24.192}, "sites": [["Cs", "16g", 0.125, 0.125, 0.3013], ["Ni", "8a", 0.125, 0.125, 0.125], ["Mn", "8b", 0.125, 0.125, 0.625], ["S", "32h", 0.1227, 0.2856, 0.825]], "relaxed_in": "r²SCAN+rVV10", "starting_structure": "a calculated one from the Alexandria database"}, "ground_state": {"method": "r²SCAN+rVV10", "program": "dft", "energy_above_hull_meV_per_atom": 44, "magnetic_order": "antiferromagnetic", "kind_of_order_is_decided_in_this_method": false}, "notes_on_the_results": {"notes": ["In the calculated order, spins are opposed in all of the Mn–Ni pairs at 2.75 Å. The real crystal's pattern can be another.", "It isn't an altermagnet, since an inversion takes one spin's atoms to the other's, which makes the two spins' bands the same at every k-point. None of the orders that were searched is one.", "The remaining notes are on the crystal's structure and ground state.", "The magnetic order is undecided, since the lowest states are too close to rank with confidence."]}}